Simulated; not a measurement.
{"formula": "Y4O(NO3)(OH)9", "space_group": "P2_1", "property": "electronic permittivity and Born charges", "method": {"name": "HSE06 perturbation theory, with the ions held, on the structure from r²SCAN", "program": "dft", "known_error": "In our tests of HSE06 on 19 crystals without moments, the electronic permittivity was typically 2% from the measured one, and at worst 35% too low, but no tested crystal was molecular or hydrogen-bonded."}, "notes": ["The indices and the reflectance, at normal incidence, hold well below the gap and above the vibrations, and the polarisability is by Clausius and Mossotti's relation. A single permittivity is a mean over directions, and the single index and the reflectance follow from the mean electronic permittivity. The principal indices are listed lowest first, and the birefringence is their spread.", "Tensors have x along a and y in the plane of a and b, and a Born tensor is that of the atom at its site's listed position, with a row for each direction of the field. An element's sites are numbered in the structure's order.", "The structure's stability wasn't tested in HSE06.", "The remaining notes are on the crystal's structure and ground state.", "The gap in r²SCAN is typically 20 to 30% too narrow, by our tests."], "structure": {"cell": {"a": 3.623, "b": 16.411, "c": 9.362, "beta": 101.37}, "sites": [["N", "2a", 0.1955, 0.0006, 0.2542], ["H", "2a", 0.0199, 0.4784, 0.0657], ["H", "2a", 0.0708, 0.1593, 0.1454], ["H", "2a", 0.0871, 0.8501, 0.1667], ["H", "2a", 0.2945, 0.548, 0.5135], ["H", "2a", 0.3169, 0.3582, 0.5963], ["H", "2a", 0.2755, 0.9095, 0.5248], ["H", "2a", 0.36, 0.6868, 0.7045], ["H", "2a", 0.4786, 0.893, 0.9458], ["H", "2a", 0.6354, 0.0596, 0.0452], ["Y", "2a", 0.1325, 0.3297, 0.273], ["Y", "2a", 0.2069, 0.722, 0.4003], ["Y", "2a", 0.368, 0.0399, 0.7328], ["Y", "2a", 0.4704, 0.2272, 0.9466], ["O", "2a", 0.0502, 0.2135, 0.1034], ["O", "2a", 0.0224, 0.9624, 0.1449], ["O", "2a", 0.1202, 0.0733, 0.2736], ["O", "2a", 0.0811, 0.47, 0.1699], ["O", "2a", 0.0939, 0.791, 0.175], ["O", "2a", 0.2116, 0.5764, 0.422], ["O", "2a", 0.259, 0.3105, 0.5355], ["O", "2a", 0.3275, 0.7367, 0.6497], ["O", "2a", 0.3174, 0.9104, 0.6294], ["O", "2a", 0.351, 0.1753, 0.7194], ["O", "2a", 0.443, 0.9649, 0.3454], ["O", "2a", 0.4967, 0.0899, 0.964], ["O", "2a", 0.4547, 0.8399, 0.9019]], "relaxed_in": "r²SCAN", "starting_structure": "a calculated one from the Materials Project"}, "values": {"electronic_permittivity": 2.81, "refractive_index": 1.68, "principal_refractive_indices": [1.643, 1.689, 1.696], "birefringence": 0.054, "reflectance_below_the_gap": 0.064, "electronic_polarisability_Å3_per_formula_unit": 24.5, "electronic_permittivity_tensor": [[2.75, 0, 0.08], [0, 2.85, 0], [0.08, 0, 2.82]], "born_charges_e": [{"site": "N", "mean": 2.12, "tensor": [[1.16, -0.52, 1.08], [-0.67, 2.7, 0.42], [1.45, 0.25, 2.49]]}, {"site": "H1", "mean": 0.48, "tensor": [[0.36, -0.01, 0.02], [0, 0.36, -0.04], [-0.03, 0.02, 0.7]]}, {"site": "H2", "mean": 0.52, "tensor": [[0.34, -0.02, 0.02], [0.01, 0.76, -0.28], [0, -0.19, 0.46]]}, {"site": "H3", "mean": 0.55, "tensor": [[0.28, 0.04, -0.02], [-0.03, 1.07, -0.02], [-0.01, 0.09, 0.3]]}, {"site": "H4", "mean": 0.48, "tensor": [[0.38, -0.15, 0.12], [-0.06, 0.37, -0.18], [0.1, -0.25, 0.69]]}, {"site": "H5", "mean": 0.45, "tensor": [[0.39, 0.13, 0.06], [0.11, 0.6, 0.09], [0.07, 0.12, 0.37]]}, {"site": "H6", "mean": 0.42, "tensor": [[0.38, 0, -0.02], [0.05, 0.43, -0.08], [-0.09, -0.06, 0.44]]}, {"site": "H7", "mean": 0.38, "tensor": [[0.41, 0.01, 0], [0, 0.34, 0.04], [0.01, 0.04, 0.39]]}, {"site": "H8", "mean": 0.37, "tensor": [[0.43, 0.02, 0.01], [0, 0.34, -0.08], [0.01, -0.06, 0.35]]}, {"site": "H9", "mean": 0.4, "tensor": [[0.46, -0.05, 0.05], [-0.05, 0.33, -0.1], [0.07, -0.13, 0.42]]}, {"site": "Y1", "mean": 3.61, "tensor": [[3.83, -0.04, 0.06], [0, 3.48, 0.05], [0, 0.02, 3.52]]}, {"site": "Y2", "mean": 3.5, "tensor": [[3.85, -0.09, -0.02], [0.01, 3.14, 0.38], [0, 0.4, 3.5]]}, {"site": "Y3", "mean": 3.42, "tensor": [[3.44, 0.08, 0.13], [0.01, 3.88, 0.09], [0.01, 0.03, 2.95]]}, {"site": "Y4", "mean": 3.43, "tensor": [[3.44, -0.07, 0.02], [-0.02, 3.21, 0.34], [-0.01, 0.41, 3.64]]}, {"site": "O1", "mean": -1.66, "tensor": [[-1.8, 0.03, -0.02], [0, -1.43, -0.08], [0, -0.17, -1.75]]}, {"site": "O2", "mean": -1.24, "tensor": [[-0.63, -0.12, -0.46], [-0.08, -1.32, -0.53], [-0.57, -0.56, -1.76]]}, {"site": "O3", "mean": -1.15, "tensor": [[-0.59, 0.32, -0.1], [0.38, -2.11, -0.09], [-0.17, 0.03, -0.75]]}, {"site": "O4", "mean": -1.62, "tensor": [[-1.83, 0.04, -0.04], [0.01, -1.76, -0.05], [0.01, -0.09, -1.28]]}, {"site": "O5", "mean": -1.64, "tensor": [[-1.69, -0.02, 0.02], [0, -1.59, 0.06], [0.01, -0.04, -1.65]]}, {"site": "O6", "mean": -1.58, "tensor": [[-1.69, 0.11, -0.08], [0.01, -1.58, -0.01], [-0.03, 0.02, -1.46]]}, {"site": "O7", "mean": -1.62, "tensor": [[-1.75, -0.07, -0.03], [-0.03, -1.47, 0.34], [-0.02, 0.33, -1.62]]}, {"site": "O8", "mean": -1.55, "tensor": [[-1.53, 0, 0.01], [0, -1.28, -0.27], [0, -0.31, -1.83]]}, {"site": "O9", "mean": -1.6, "tensor": [[-1.63, -0.01, -0.04], [-0.01, -1.93, -0.03], [0.03, -0.09, -1.23]]}, {"site": "O10", "mean": -2.23, "tensor": [[-2.36, -0.02, -0.02], [0.02, -2.23, 0.06], [-0.02, 0.07, -2.09]]}, {"site": "O11", "mean": -1.22, "tensor": [[-0.93, 0.34, -0.65], [0.44, -1.16, 0.46], [-0.83, 0.47, -1.58]]}, {"site": "O12", "mean": -1.48, "tensor": [[-1.1, 0.03, -0.08], [0, -1.77, -0.15], [0, -0.15, -1.57]]}, {"site": "O13", "mean": -1.56, "tensor": [[-1.62, -0.03, -0.02], [0, -1.4, 0.43], [0, 0.38, -1.64]]}]}, "ground_state": {"method": "r²SCAN", "program": "dft", "energy_above_hull_meV_per_atom": 0, "magnetic_order": "none"}, "run_times": {"this_property": ["HSE06 single point (54 atoms, 8 k-points): 71 s on 16 vCPUs (Intel Xeon).", "HSE06 DFPT permittivity and Born charges with their ground state (54 atoms, 8 k-points, further k-points of its own for the field's response): 3.2 min on 32 vCPUs (Intel Xeon).", "Together these used 2.0 vCPU-hours."]}}